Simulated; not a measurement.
{"formula": "Bi2NiSbO8", "space_group": "Cmmm", "property": "orbital make-up of the electronic states", "method": {"name": "r²SCAN+U (U = 2.4 eV on Ni), with Löwdin's projections of the states", "program": "our DFT code", "known_error": "In our tests on eleven compounds of Cr to Ni, VASP's U, which acts on other orbitals than our DFT code's, gave the d states 1 to 9 points more of the valence edge, in one made the lowest empty state another band's, and moved the d states' centre up by up to 0.4 eV and the anion's p down by up to 0.6 in the five where those were compared, while another choice of orbitals often changes a share by 10 to 60% of itself."}, "notes": ["Our DFT code projects the states on free atoms' orbitals, made orthogonal by Löwdin's method, and our own script averages over energy, so counts and shares are approximate.", "A shell's centre is the mean energy of the middle 80% of its filled states, over all its element's atoms, and its marks are the means around their 10% and 90% points. Its count includes its share of the bonds, so a formally empty shell has one too.", "What a shell has below the lowest energy that is counted, as in the 2s bands of N, O and F, is left out, so its count can be short.", "Energies are from the Fermi level, and states are counted down to −12 eV, or −17 for Bi 6s and Sb 5s. A shell may have gaps between its marks, so its centre is a mean and needn't be a level. Weight in a distant band can pull a mark far out, and the centre too.", "The U lowers the filled states of the shell that it acts on and raises the empty ones, so these figures depend on its size.", "Densities of states are of both spins, and are converged to about 5%, except beside narrow peaks and in dips. Those at the Fermi level are averaged over about 0.1 eV, so beside a steep edge they take in its tail.", "The rest of the states lies in shells that aren't named, such as most elements' outer s, or in no orbital, as between the atoms. Most metals' empty p shells aren't projected on, so their neighbours' counts and shares take in part of that weight.", "These states are calculated without spin–orbit coupling, which would split Bi 6p and Sb 5p.", "The remaining notes are on the crystal's structure and ground state.", "r²SCAN+U can choose the wrong magnetic order, or give one to a crystal that really has none."], "caution": "The crystal's structure or ground state is in some doubt; see the notes after the results.", "structure": {"cell": {"a": 6.798, "b": 6.8, "c": 6.63}, "sites": [["Bi", "4k", 0, 0, 0.2437], ["Ni", "2b", 0.5, 0, 0], ["Sb", "2c", 0.5, 0, 0.5], ["O", "4i", 0, 0.2038, 0], ["O", "4j", 0, 0.2045, 0.5], ["O", "8o", 0.3158, 0, 0.2648]], "relaxed_in": "r²SCAN+U (U = 2.4 eV on Ni)", "starting_structure": "a calculated one from the Alexandria database"}, "values": {"filled_shells": {"Bi 6s": {"electrons_per_atom": 1.2, "centre_eV": -10.02, "lower_mark_eV": -11.5, "upper_mark_eV": -2.4}, "Bi 6p": {"electrons_per_atom": 1.1, "centre_eV": -5.72, "lower_mark_eV": -7.4, "upper_mark_eV": -3.5}, "Ni 3d": {"electrons_per_atom": 8.2, "centre_eV": -3.79, "lower_mark_eV": -6.1, "upper_mark_eV": -2.0}, "Sb 5s": {"electrons_per_atom": 0.7, "centre_eV": -9.44, "lower_mark_eV": -11.4, "upper_mark_eV": -5.9}, "Sb 5p": {"electrons_per_atom": 1.1, "centre_eV": -6.09, "lower_mark_eV": -8.0, "upper_mark_eV": -3.9}, "O 2p": {"electrons_per_atom": 5.0, "centre_eV": -3.98, "lower_mark_eV": -7.4, "upper_mark_eV": -2.1}}, "states_at_the_fermi_level_per_eV_per_atom": 0.13, "mean_states_per_eV_per_atom_in_ranges_from_the_fermi_level": {"−1.5 to 0 eV": 0.066, "−0.3 to 0 eV": 0.12, "0 to 0.3 eV": 0.17, "0 to 1.5 eV": 0.17}, "shares_at_the_fermi_level_percent": {"O 2p": 59, "Bi 6s": 27, "Ni 3d": 3, "Sb 5s": 1, "Sb 5p": 1, "Bi 6p": 1, "the rest": 7}, "states_at_the_fermi_level_per_eV_per_atom_of_its_element": {"Bi 6s": 0.22, "Bi 6p": 0.006, "Ni 3d": 0.053, "Sb 5s": 0.021, "Sb 5p": 0.019, "O 2p": 0.12}}, "ground_state": {"method": "r²SCAN+U", "program": "our DFT code", "energy_above_hull_meV_per_atom": 74, "magnetic_order": "antiferromagnetic", "kind_of_order_is_decided_in_this_method": false}, "notes_on_the_results": {"notes": ["Within 1.5 eV of the Fermi level the density of states, per eV and atom and averaged over about 0.1 eV, is highest (0.26) at +0.45 eV. It stays above half of that from −0.03 to +1.18 eV. Within 1.5 eV of the Fermi level it is lowest (0.002) at the upper end of that range.", "The remaining notes are on the crystal's structure and ground state.", "The magnetic order is undecided, since the lowest states are too close to rank with confidence.", "The electrons with a U may settle in several states, and this is the lowest that a search found in this cell.", "The crystal comes out as a metal with its U, which suits insulators: a U favours moments, and an order of charges or orbitals that would open a gap can be missed."]}, "run_times": {"this_property": ["Our DFT code, r²SCAN+U single point with density of states (24 atoms, 192 k-points, 980-point k-mesh for the density of states, spin-polarised): 2.0 min on 16 vCPUs (AMD EPYC)."]}}